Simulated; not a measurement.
{"formula": "Mg2CdSeS2", "space_group": "Cmc2_1", "property": "point defect", "of": {"defect": "F on S's site"}, "method": {"name": "HSE06 supercell at one k-point, with the atoms held where r²SCAN+rVV10 left them after a search in PBEsol, and corrected for its size", "program": "VASP 6.6.1, with our DFT code for the band gap and the permittivities, and pydefect 0.10.1 for the correction", "known_error": "Twenty donors' levels were 0.13 eV from measured ones on average, but the eight deeper than 0.1 eV were 0.3 off and the worst 1.2."}, "notes": ["Charges from +1 to −1 were calculated, in a supercell of 48 atoms whose images lie 9.7 Å apart. There, at one mean-value k-point, away from Γ, VASP relaxed ten defect structures with PBEsol, and then, with r²SCAN+rVV10, the best at each charge that the defect held. A relaxation stops, often at its first step in the second functional, once it is predicted to gain under 4 meV more in the first or 8 meV in the second, and that gain is counted. One that runs out of steps may have up to 50 meV left. The size correction (after Kumagai and Oba) uses a static permittivity of 7.0 to 7.7 by axis.", "Only the nearest neighbours are listed, so longer bonds may be left out.", "The remaining notes are on the crystal's structure and ground state.", "The gap in r²SCAN+rVV10 is typically 20 to 30% too narrow, by our tests."], "caution": "Some of these results are doubtful; see the notes after them.", "values": {"host_band_gap_eV": 3.44, "stable_charges": null, "transition_levels": [{"charges": "+1/-1", "above_valence_band_eV": null, "below_conduction_band_eV": null}]}, "structure": {"cell": {"a": 12.379, "b": 7.112, "c": 6.644}, "sites": [["Mg", "8b", 0.1739, 0.1601, 0], ["Cd", "4a", 0, 0.3201, 0.4829], ["Se", "4a", 0, 0.3205, 0.8823], ["S", "8b", 0.1735, 0.1604, 0.3684]], "relaxed_in": "r²SCAN+rVV10", "starting_structure": "a calculated one from the Alexandria database"}, "ground_state": {"method": "r²SCAN+rVV10", "program": "our DFT code", "energy_above_hull_meV_per_atom": 59, "magnetic_order": "none"}, "notes_on_the_results": {"notes": ["VASP then ran HSE06 on four of the defect's structures and on the perfect cell, with the atoms held. Those are the states that were stable in r²SCAN or might become so, and the hybrid hasn't tested any other charge. The valence-band top is the perfect cell's highest level, moved by r²SCAN's step from its k-point to the true top, and the gap of 3.4 eV is HSE06's by our DFT code.", "As the Fermi level rises through the gap, the defect's charge seems to go from +1 to −1. (+1/−1) isn't settled: at a charge of 0, the study in r²SCAN, with self-interaction taken out, traps its electron, and the hybrid binds it less than that study does, and by under 0.6 eV if at all, on a structure from that study. Whatever that state's energy, the charges +1 and −1 cross 2.81 eV above the valence-band top and 0.63 eV below the conduction-band bottom, so the donor level is at least that deep. The charge of −1 may not be stable at all, since the state at a charge of 0 may lie lower.", "Counting from the valence-band top, the study from r²SCAN+rVV10's energies, in the same gap, has (+1/0) at 2.34 eV; (0/−1) unsettled at 2.95 eV. That study's energy at a charge of 0 isn't plain r²SCAN's, whose self-interaction tends to spread a carrier. The trapped electron's energy is taken from its orbital, as calculated in the same structure without that carrier. Not all of that study's levels are settled.", "At a charge of +1, it has 2 Mg at 1.92 Å, where S had 3 Mg at 2.44 Å and 1 Cd at 2.55 Å (of which 1 Mg is now 4.36 Å away and 1 Cd is now 3.37 Å away), and lies 0.8 Å off the site, and one Mg atom has moved 1.2 Å away from the defect's site. At a charge of −1, it has 3 Mg at 2.06 Å, where S had 3 Mg at 2.44 Å and 1 Cd at 2.55 Å (of which 1 Cd is now 3.17 Å away), and lies 1.2 Å off the site.", "With self-interaction taken out, the study in r²SCAN traps an electron 1.10 eV from the conduction-band bottom, at a charge of 0. Methods can differ by half an eV or more on such a carrier, even on one structure.", "These further numbers aren't settled. A state at a charge of 0 isn't counted, since a carrier is bound less than in r²SCAN with its self-interaction taken out. If it is counted, then by HSE06's own states, at +1, 0 and −1, the metastable (+1/0) lies 0.56 eV below the conduction-band bottom.", "HSE06 often makes so wide a gap too narrow, by a few tenths of an eV or, in the widest, by over 2 eV, so levels may lie further from one edge or both than is given, and one just inside the true gap may be missed."]}, "run_times": {"this_property": ["Our DFT code, r²SCAN single point, 2 runs (12 atoms): 8 s (36 k-points) and 43 s (128 k-points) on 4 vCPUs.", "Our DFT code, r²SCAN single point with band energies, 3 runs (12 atoms): from 18 s (36 k-points, bands at 4 k-points) to 36 s (36 k-points, bands at 63 k-points) on 4 vCPUs (Intel Xeon), summing to 77 s.", "Our DFT code, HSE06 single point with band energies (12 atoms, 36 k-points, bands at 1 k-point): 70 s on 16 vCPUs (Intel Xeon).", "Our DFT code, r²SCAN DFPT Γ-point phonons, permittivity and Born charges with their ground state (12 atoms, 72 k-points, further k-points of its own for the field's response): 35 s on 16 vCPUs (AMD EPYC).", "pydefect, finite-size charge corrections, 16 runs: 2 to 4 s each on 4 vCPUs, summing to 41 s.", "Its runs, timed or not, include those on the perfect crystal, and the semilocal search for the defect's structures."]}}